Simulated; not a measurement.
{"formula": "CsAgLaBr6", "space_group": "C2", "property": "magnetic ground state among collinear orders", "method": {"name": "r²SCAN+rVV10", "program": "dft", "known_error": "On insulators without a U in our tests, it told rightly whether a magnet has a net moment or is an antiferromagnet in 124 of 135, missed measured ordered moments by 0.4 μB on average, and gave an order to 9 of 22 that really have none. Its competing phases and elements may have used any of our builds. Put on one zero, their energies agreed within 0.13 meV per atom in nine of ten, but about one magnetic run in fifty ended in another state."}, "notes": ["The moments are spins alone, and a site's is that within a sphere whose radius is about 0.4 of its atom's shortest bond.", "A label such as Br1 counts that element's sites, in the structure's order.", "Without a U, the gap in r²SCAN+rVV10 of a compound with moments on an open d shell can be several times too narrow."], "caution": "Some of these results are doubtful; see the notes after them.", "values": {"magnetic_order": "antiferromagnetic", "kind_of_order_is_decided_in_this_method": true, "net_moment_μB_per_formula_unit": 0.0, "site_moments_μB": {"Ag": [0.31, -0.31], "Br1": [0.13, -0.13], "Br2": [0.11, -0.11]}, "list_of_orders": [{"order": "the ground state's order (spins opposed in half of the Ag–Ag pairs at 6.83 Å and none at 8.35 Å)", "energy_meV_per_magnetic_atom": -3.7}, {"order": "spins opposed in half of the Ag–Ag pairs at 6.83 Å and all at 8.35 Å", "energy_meV_per_magnetic_atom": -2.9}, {"order": "spins opposed in none of the Ag–Ag pairs at 6.83 Å and all at 8.35 Å", "energy_meV_per_magnetic_atom": -0.9}, {"order": "spins opposed in all of the Ag–Ag pairs at 6.83 Å and all at 8.35 Å", "energy_meV_per_magnetic_atom": -0.7}, {"order": "parallel spins", "energy_meV_per_magnetic_atom": 0}]}, "structure": {"cell": {"a": 7.615, "b": 11.337, "c": 8.349, "beta": 97.64}, "sites": [["Cs", "2a", 0, 0, 0], ["Ag", "2b", 0, 0.2783, 0.5], ["La", "2b", 0, 0.6513, 0.5], ["Br", "4c", 0.154, 0.44, 0.6875], ["Br", "4c", 0.1866, 0.1194, 0.6717], ["Br", "4c", 0.2127, 0.773, 0.7581]], "relaxed_in": "r²SCAN+rVV10", "starting_structure": "a calculated one from the Alexandria database"}, "ground_state": {"method": "r²SCAN+rVV10", "program": "dft", "energy_above_hull_meV_per_atom": 131}, "notes_on_the_results": {"notes": ["By their coarse meshes of k-points, the list's energies can be several meV off.", "The crystal's relaxation moved far from the starting structure.", "Spins are opposed in half of the Ag–Ag pairs at 6.83 Å and in all at 7.61 Å. The spins form alternating (110) layers, 6.3 Å apart. With its spins parallel, the net moment is 1.00 μB per formula unit, which counts the spin outside the spheres too.", "This is the lowest state found from 11 collinear starts. The list's distances and energies, per Ag, are from rougher runs with fewer k-points, on the structure relaxed from parallel spins. With the full k-points, and relaxed only where that promised a gain, this state lies 3.7 meV per Ag below parallel spins. Relaxing this order promised next to no gain, so its structure is the one to which the parallel start relaxed. The list leaves out further states, from +0.3 up."]}}